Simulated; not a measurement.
{"material": "amorphous SiO₂/largely crystalline HfO₂ with an oxide layer of 75% Zr and 25% Nd", "family": "dipole layers between amorphous silica and largely crystalline hafnia", "design": {"dopant": "Zr", "codopant": "Nd", "share": 25}, "added_cations_1e14_per_cm2": {"Nd": 1.81, "Zr": 5.44}, "method": "Learned potentials made this structure. NEP89 quenched the two films, and PET-MAD relaxed them, and then, with every mass set to 25 u, melted the middle of the stack at 5000 K, held it at 3200 K for 4.5 ps, cooled it to 1400 K in 9 ps and then to 100 K, and relaxed it. r²SCAN in our DFT code at 500 eV (PAW, Γ point, dipole correction) then relaxed it for up to 12 steps, towards 0.12 eV/Å. Atoms tagged 0 stayed where the potentials put them, and those tagged 2 moved as one body. The undoped stacks' and crystalline oxides' values were calculated beforehand in our DFT code, with the same PAW files. A threshold shift is the vacuum step of a blank, which is the same stack with a layer of HfO₂, less this stack's. The learned potential is poor for open 4f shells, so it melted La in place of Nd, and only the DFT relaxation tells the two apart. There Nd is trivalent, with its 4f electrons held in the core, so their levels are left out of the gap.", "check_against_measurements": "This method missed its check: for six elements, differences between mean shifts were 0.32 V off, where 0.25 was allowed and predicting no change gives 0.44. That supports a large change's direction, and not its size. The other quantities are unchecked. No measured shift was compared for Nd. No measured shift was compared for Zr.", "limits": "There is no silicon channel, gate metal or fixed charge, and the layer was put at the interface by hand. The potentials have no explicit long-range electrostatics. PET-MAD's energies favour large dipoles more than r²SCAN's do, so it probably exaggerates differences between layers. The slab's free faces can set its gap. The melt's height is fixed by an assumed volume for each oxide, which the added thickness mostly repeats.", "note": "This is one small glass. Its step scatters from glass to glass by 0.6 to 1.2 V, depending on the layer, so only the mean of many is a prediction. A state's shares are as our DFT code divides it among the atoms, and another division would give other shares.", "caution": "Some of these results are doubtful; see the notes after them.", "zero_of_the_shifts": "The blank only adds HfO₂ to HfO₂, which should shift nothing, yet its vacuum step lies 0.26 ± 0.05 V from that of the stack with no layer, for an unknown cause. So the zero of these shifts is unsure by about that much, and those from the blank were mostly more negative than the measured ones. This layer's mean shift is negative from the blank and positive from the stack with no layer, so the calculation doesn't show which way it moves a threshold.", "threshold_shift_of_all_cells_V": {"mean": -0.208, "standard_error": 0.073, "cells": 128, "mean_from_the_stack_with_no_layer": 0.056}, "r2SCAN": {"vacuum_step_hafnia_less_silica_eV": -2.185, "slab_gap_eV": 3.812, "highest_filled_state_shares": {"O": 0.93, "Si": 0.03, "Hf": 0.0, "Zr": 0.01, "Nd": 0.03}, "lowest_empty_state_shares": {"O": 0.4, "Si": 0.0, "Hf": 0.6, "Zr": 0.01, "Nd": 0.0}, "threshold_shift_V": 0.241, "largest_force_left_eV_per_angstrom": 0.077, "dopants": {"Nd": {"effective_coordination_number": 6.32, "oxygen_bond_angstrom": 2.48, "share_of_its_oxygens_on_Si": 0.46, "share_of_its_oxygens_on_Hf": 0.31}, "Zr": {"effective_coordination_number": 5.23, "oxygen_bond_angstrom": 2.068, "share_of_its_oxygens_on_Si": 0.54, "share_of_its_oxygens_on_Hf": 0.35}}, "Si_O_Si_bridges": 38, "oxygens_on_one_Si": 19, "O_O_bonds": 0}, "structure_from_the_learned_potentials": {"cell_angstrom": [10.5, 10.5, 30.0], "elements": "O O O O O Si Si O Si Si Si Si O O O O O O Si O O O Si O Si Si O Si Si O O O O O O Si O O O O Si O O O O Si Si Si O O O Si Si Si O O O O O O O Si O O O Si O O Si Si O O Hf Hf O Hf Hf O Hf O O O O O Hf O O O O Hf O O Hf Hf Hf Hf Hf O Hf O O Hf Hf O O O O O O O O Hf O O Hf O Hf O O O O O Hf O O Hf O O O O O Hf O O O O Hf O Hf O O O Hf O O Zr O O Nd Zr Zr Zr O O O O O Zr O Nd O O O O Zr O O", "tags": "11100010101011010011110001001100010111001110101101010011110111000111000021212112221112111112212111112221211122222222222121111112212221112112122211111111111111111111111", "positions_angstrom": [[7.426, 0.796, 9.939], [1.352, 7.773, 10.213], [10.117, 3.781, 18.504], [3.056, 2.138, 5.612], [9.836, 2.84, 7.905], [6.588, 8.017, 8.861], [8.411, 7.752, 11.106], [6.633, 6.939, 7.657], [2.808, 8.228, 9.669], [5.746, 5.693, 7.169], [6.094, 2.808, 14.889], [9.728, 3.36, 6.35], [8.949, 9.364, 10.881], [7.495, 10.038, 14.036], [7.892, 8.933, 8.707], [1.168, 0.156, 12.173], [4.562, 0.267, 6.779], [6.863, 2.815, 7.845], [4.316, 8.482, 12.353], [1.769, 2.874, 11.873], [7.911, 3.24, 11.133], [6.926, 7.501, 10.398], [1.737, 2.535, 6.446], [1.404, 1.349, 7.522], [3.181, 6.99, 7.025], [0.53, 6.35, 10.292], [0.522, 5.616, 8.854], [4.098, 9.515, 7.646], [10.46, 2.634, 17.328], [4.601, 9.303, 15.574], [2.936, 9.624, 8.797], [5.341, 8.984, 8.535], [10.031, 4.957, 6.475], [9.036, 8.99, 17.51], [1.696, 6.51, 6.624], [0.76, 1.606, 11.664], [3.887, 8.374, 10.822], [8.809, 6.291, 16.811], [3.284, 7.019, 8.659], [5.412, 4.876, 8.531], [6.269, 0.224, 13.33], [0.422, 1.654, 10.053], [5.309, 7.267, 12.695], [1.871, 3.975, 7.214], [3.539, 4.882, 12.486], [6.883, 3.196, 6.25], [0.988, 4.678, 15.432], [2.018, 4.384, 12.42], [3.531, 8.483, 6.523], [3.768, 6.36, 15.104], [0.426, 2.668, 5.49], [4.731, 0.374, 15.921], [5.512, 3.273, 8.645], [0.095, 1.511, 8.477], [9.473, 6.731, 10.463], [8.569, 7.594, 12.702], [1.111, 5.417, 11.494], [1.57, 4.278, 14.001], [6.562, 4.777, 6.12], [6.699, 1.445, 12.336], [6.74, 6.424, 14.914], [8.495, 10.179, 9.484], [9.449, 0.382, 8.379], [4.343, 6.039, 6.445], [8.344, 2.953, 5.642], [6.906, 2.051, 10.804], [5.562, 2.655, 10.13], [2.989, 8.433, 13.259], [0.892, 5.282, 7.315], [4.426, 1.811, 6.403], [4.299, 2.592, 7.826], [5.72, 2.302, 5.555], [7.32, 1.841, 24.08], [0.397, 3.043, 20.41], [2.068, 0.698, 24.5], [0.329, 8.069, 20.28], [3.82, 1.848, 24.08], [5.565, 9.567, 20.852], [9.071, 0.06, 18.79], [2.065, 5.951, 24.508], [0.317, 3.101, 22.501], [9.068, 8.391, 24.449], [3.349, 1.153, 16.092], [4.153, 7.004, 18.625], [3.764, 3.055, 20.391], [5.572, 0.697, 24.503], [2.017, 4.292, 20.72], [7.075, 9.492, 18.852], [2.155, 7.06, 20.224], [7.218, 3.033, 20.401], [10.462, 1.201, 19.832], [0.315, 5.626, 22.693], [3.815, 7.101, 24.077], [2.0, 0.407, 19.265], [9.068, 9.759, 22.971], [5.565, 5.67, 19.257], [7.326, 8.159, 20.356], [1.058, 9.01, 15.263], [8.87, 5.628, 18.641], [0.614, 9.404, 18.745], [9.065, 5.949, 24.51], [0.317, 1.844, 24.08], [5.569, 9.762, 22.975], [2.202, 1.787, 20.689], [5.567, 5.953, 24.507], [2.037, 9.524, 20.868], [9.528, 1.344, 17.278], [2.116, 7.472, 17.04], [7.32, 0.376, 22.682], [5.567, 3.14, 24.455], [9.068, 3.136, 24.463], [2.067, 9.765, 22.971], [2.064, 8.392, 24.443], [0.317, 8.352, 22.49], [7.318, 7.098, 24.08], [0.317, 0.379, 22.685], [9.067, 4.508, 22.988], [7.327, 3.099, 22.501], [5.564, 8.394, 24.449], [3.771, 9.791, 18.988], [3.818, 8.353, 22.491], [2.121, 4.625, 16.687], [2.352, 6.069, 18.378], [0.329, 6.142, 15.325], [7.656, 2.501, 14.962], [5.594, 0.403, 19.2], [5.112, 3.299, 16.075], [7.322, 8.348, 22.493], [3.816, 5.626, 22.694], [5.472, 1.871, 20.613], [3.821, 0.379, 22.687], [5.568, 4.514, 22.985], [2.069, 3.139, 24.455], [0.3, 6.577, 18.579], [5.797, 0.453, 17.114], [9.072, 3.968, 20.852], [0.316, 7.1, 24.077], [5.57, 7.026, 20.729], [3.846, 8.269, 20.348], [9.066, 0.693, 24.501], [9.077, 9.444, 20.711], [7.319, 5.625, 22.694], [2.065, 4.512, 22.984], [3.819, 3.101, 22.498], [5.131, 9.88, 12.598], [3.374, 2.931, 17.078], [9.117, 8.232, 15.141], [9.023, 6.914, 20.304], [9.936, 9.74, 13.435], [8.395, 3.061, 13.094], [8.648, 6.381, 14.462], [2.926, 8.164, 15.217], [5.507, 4.344, 20.847], [9.889, 1.821, 12.619], [9.148, 4.774, 13.425], [6.006, 3.83, 13.641], [7.07, 6.884, 18.64], [4.964, 5.659, 13.733], [3.857, 1.799, 18.706], [7.056, 8.391, 16.5], [1.474, 2.137, 17.825], [3.866, 4.41, 18.685], [7.183, 4.349, 18.862], [5.441, 1.176, 14.555], [0.029, 7.883, 16.666], [7.594, 1.411, 19.359], [0.009, 3.445, 15.914]]}, "structure_after_r2SCAN": {"cell_angstrom": [10.5, 10.5, 30.0], "elements": "O O O O O Si Si O Si Si Si Si O O O O O O Si O O O Si O Si Si O Si Si O O O O O O Si O O O O Si O O O O Si Si Si O O O Si Si Si O O O O O O O Si O O O Si O O Si Si O O Hf Hf O Hf Hf O Hf O O O O O Hf O O O O Hf O O Hf Hf Hf Hf Hf O Hf O O Hf Hf O O O O O O O O Hf O O Hf O Hf O O O O O Hf O O Hf O O O O O Hf O O O O Hf O Hf O O O Hf O O Zr O O Nd Zr Zr Zr O O O O O Zr O Nd O O O O Zr O O", "tags": "11100010101011010011110001001100010111001110101101010011110111000111000021212112221112111112212111112221211122222222222121111112212221112112122211111111111111111111111", "positions_angstrom": [[7.421, 0.831, 9.937], [1.296, 7.822, 10.139], [9.796, 4.225, 18.348], [3.056, 2.138, 5.612], [9.836, 2.84, 7.905], [6.588, 8.017, 8.861], [8.375, 7.814, 11.089], [6.633, 6.939, 7.657], [2.776, 8.23, 9.64], [5.746, 5.693, 7.169], [5.876, 3.088, 14.739], [9.728, 3.36, 6.35], [8.925, 9.42, 10.871], [7.032, 10.163, 14.175], [7.892, 8.933, 8.707], [1.032, 0.263, 12.197], [4.562, 0.267, 6.779], [6.863, 2.815, 7.845], [4.138, 8.652, 12.339], [1.676, 2.98, 11.951], [7.88, 3.304, 11.103], [6.893, 7.529, 10.407], [1.737, 2.535, 6.446], [1.404, 1.349, 7.522], [3.181, 6.99, 7.025], [0.489, 6.401, 10.258], [0.522, 5.616, 8.854], [4.098, 9.515, 7.646], [10.133, 3.086, 17.171], [4.24, 9.696, 15.486], [2.936, 9.624, 8.797], [5.341, 8.984, 8.535], [10.031, 4.957, 6.475], [8.71, 9.456, 17.337], [1.696, 6.51, 6.624], [0.658, 1.723, 11.69], [3.833, 8.349, 10.811], [8.648, 6.641, 16.722], [3.284, 7.019, 8.659], [5.412, 4.876, 8.531], [5.964, 0.428, 13.304], [0.387, 1.726, 10.061], [5.178, 7.523, 12.812], [1.871, 3.975, 7.214], [3.454, 5.014, 12.586], [6.883, 3.196, 6.25], [0.715, 5.067, 15.32], [1.94, 4.511, 12.445], [3.531, 8.483, 6.523], [3.57, 6.679, 15.139], [0.426, 2.668, 5.49], [4.358, 0.783, 15.762], [5.512, 3.273, 8.645], [0.095, 1.511, 8.477], [9.437, 6.784, 10.472], [8.456, 7.764, 12.687], [1.071, 5.51, 11.475], [1.41, 4.512, 14.001], [6.562, 4.777, 6.12], [6.66, 1.521, 12.322], [6.54, 6.681, 14.99], [8.472, 10.207, 9.465], [9.449, 0.382, 8.379], [4.343, 6.039, 6.445], [8.344, 2.953, 5.642], [6.895, 2.094, 10.786], [5.533, 2.657, 10.128], [2.77, 8.6, 13.177], [0.892, 5.282, 7.315], [4.426, 1.811, 6.403], [4.299, 2.592, 7.826], [5.72, 2.302, 5.555], [6.96, 2.381, 23.885], [0.061, 3.523, 20.224], [1.707, 1.238, 24.305], [-0.011, 8.574, 20.122], [3.459, 2.388, 23.885], [5.218, 10.098, 20.661], [8.711, 0.54, 18.595], [1.704, 6.491, 24.313], [-0.043, 3.641, 22.306], [8.707, 8.931, 24.254], [2.999, 1.607, 15.898], [3.784, 7.483, 18.508], [3.435, 3.562, 20.181], [5.212, 1.237, 24.308], [1.66, 4.831, 20.46], [6.71, 9.978, 18.632], [1.822, 7.59, 20.123], [6.867, 3.532, 20.209], [10.123, 1.685, 19.642], [-0.046, 6.166, 22.498], [3.455, 7.641, 23.882], [1.647, 0.902, 19.059], [8.708, 10.299, 22.776], [5.244, 6.191, 19.069], [6.98, 8.674, 20.154], [0.766, 9.354, 15.129], [8.548, 6.077, 18.575], [0.286, 9.871, 18.554], [8.705, 6.489, 24.315], [-0.044, 2.384, 23.886], [5.208, 10.302, 22.78], [1.859, 2.316, 20.473], [5.207, 6.493, 24.312], [1.68, 10.062, 20.684], [9.185, 1.811, 17.111], [1.767, 7.844, 16.954], [6.96, 0.916, 22.487], [5.206, 3.679, 24.26], [8.708, 3.676, 24.268], [1.706, 10.305, 22.776], [1.704, 8.932, 24.248], [-0.044, 8.892, 22.295], [6.958, 7.638, 23.885], [-0.044, 0.919, 22.49], [8.707, 5.048, 22.793], [6.966, 3.639, 22.306], [5.203, 8.934, 24.254], [3.42, 10.292, 18.795], [3.458, 8.893, 22.296], [1.765, 5.041, 16.62], [2.006, 6.481, 18.34], [0.12, 6.544, 15.129], [7.406, 2.67, 14.91], [5.258, 0.907, 19.005], [4.82, 3.72, 15.802], [6.962, 8.888, 22.298], [3.456, 6.165, 22.499], [5.121, 2.389, 20.422], [3.46, 0.919, 22.492], [5.207, 5.053, 22.79], [1.709, 3.679, 24.26], [-0.028, 7.035, 18.541], [5.431, 0.968, 16.93], [8.721, 4.518, 20.643], [-0.045, 7.64, 23.882], [5.245, 7.549, 20.549], [3.506, 8.786, 20.163], [8.706, 1.232, 24.306], [8.72, 9.973, 20.52], [6.959, 6.165, 22.498], [1.704, 5.052, 22.789], [3.459, 3.641, 22.303], [4.856, 10.12, 12.493], [3.069, 3.389, 16.865], [8.836, 8.532, 15.044], [8.666, 7.438, 20.185], [9.731, 9.941, 13.336], [8.266, 3.261, 13.088], [8.448, 6.617, 14.468], [2.628, 8.453, 15.135], [5.165, 4.871, 20.662], [9.762, 1.947, 12.632], [8.938, 5.006, 13.404], [5.973, 4.108, 13.49], [6.772, 7.358, 18.459], [4.823, 5.906, 13.834], [3.537, 2.299, 18.506], [6.788, 8.855, 16.213], [1.152, 2.572, 17.618], [3.568, 4.887, 18.496], [6.835, 4.821, 18.68], [5.116, 1.512, 14.374], [-0.286, 8.296, 16.589], [7.243, 1.894, 19.196], [-0.354, 3.9, 15.766]]}, "notes_on_the_results": {"known_limit": "Where our DFT code holds a lanthanide's 4f shell in the core, it uses pslibrary's PAW files with an added f projector. That projector was set by agreement with VASP, so a repeat in VASP isn't wholly independent. "}, "run_times": ["melt and quench of 2 cells with the learned potential PET-MAD, 64 runs (167 atoms): 2,151 to 5,577 s each on 4 vCPUs (AMD EPYC, Intel Xeon).", "r²SCAN relaxation in our DFT code, 128 runs (167 atoms): 138 to 775 s each on 16 vCPUs (AMD EPYC, Intel Xeon).", "HSE06 single point in our DFT code, 4 runs (167 atoms): 468 to 963 s each on 16 vCPUs (AMD EPYC, Intel Xeon)."]}